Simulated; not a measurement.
{"formula": "CaMgS2", "space_group": "R-3m", "property": "orbital make-up of the electronic states", "method": {"name": "r²SCAN, with Löwdin's projections of the states", "program": "our DFT code", "known_error": "In our tests on 61 crystals, our DFT code and VASP agreed within 0.05 eV on a centre and 1 point on a share nine times in ten, but another choice of orbitals often changes a share by 10 to 60% of itself, and typically moves a centre by 0.1 eV, or by 0.3 for an early metal's d and 0.7 for a metal's p."}, "notes": ["Our DFT code projects the states on free atoms' orbitals, made orthogonal by Löwdin's method, and our own script averages over energy, so counts and shares are approximate.", "A shell's centre is the mean energy of the middle 80% of its filled states, over all its element's atoms, and its marks are the means around their 10% and 90% points. Its count includes its share of the bonds, so a formally empty shell has one too.", "Energies are from the valence-band top, and states are counted down to −17 eV. A shell may have gaps between its marks, so its centre is a mean and needn't be a level. Weight in a distant band can pull a mark far out, and the centre too.", "The shares of the highest filled and the lowest empty state are means over any states that are degenerate with them. Those within 0.3 eV can differ, since a flatter band nearby can outweigh that state.", "The rest of the states lies in shells that aren't named, such as most elements' outer s, or in no orbital, as between the atoms. Most metals' empty p shells aren't projected on, so their neighbours' counts and shares take in part of that weight.", "The empty d shell of Ca is projected on for the shares, and not for the counts.", "The d shell of Ca is wide enough to take in part of the neighbours' states, so its weight in the filled states can be too high.", "The remaining notes are on the crystal's structure and ground state.", "The gap in r²SCAN is typically 20 to 30% too narrow, by our tests."], "structure": {"cell": {"a": 3.855, "c": 18.884}, "sites": [["Ca", "3a", 0, 0, 0], ["Mg", "3b", 0, 0, 0.5], ["S", "6c", 0, 0, 0.2431]], "relaxed_in": "r²SCAN", "starting_structure": "a calculated one from the Materials Project"}, "values": {"filled_shells": {"S 3p": {"electrons_per_atom": 5.4, "centre_eV": -1.77, "lower_mark_eV": -3.4, "upper_mark_eV": -0.7}}, "shares_within_0.3_eV_of_the_valence_band_top_percent": {"S 3p": 96, "Ca 3d": 2, "the rest": 2}, "shares_within_0.3_eV_of_the_conduction_band_bottom_percent": {"Ca 3d": 79, "S 3p": 4, "the rest": 17}, "shares_of_the_highest_filled_state_percent": {"S 3p": 99, "the rest": 1}, "shares_of_the_lowest_empty_state_percent": {"Ca 3d": 80, "S 3p": 3, "the rest": 17}}, "ground_state": {"method": "r²SCAN", "program": "our DFT code", "energy_above_hull_meV_per_atom": 28, "magnetic_order": "none"}, "run_times": {"this_property": ["Our DFT code, r²SCAN single point with density of states, 2 runs (4 atoms, 8×8×8 k-mesh, 17×17×17 k-mesh for the density of states): 15 s each on 4 vCPUs (AMD EPYC).", "Of these, the runs added for the analysis of the shells (methods run: r²SCAN) used 60 vCPU-seconds.", "Of these, the runs added for the analysis of the band edges (methods run: r²SCAN) used 60 vCPU-seconds.", "A calculation may also rest on runs that weren't added for it."]}}